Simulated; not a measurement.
{"formula": "Mg2Pt9Ge", "space_group": "P4/mmm", "property": "band gap", "method": {"name": "HSE06, without phonons or spin–orbit coupling", "program": "dft", "known_error": "In our tests HSE06 closed several narrow gaps, of up to 0.3 eV, and an optical one of 0.75 eV. A zero can also be false where the real crystal has a lower symmetry."}, "structure": {"cell": {"a": 3.919, "c": 11.831}, "sites": [["Mg", "2g", 0, 0, 0.3349], ["Pt", "1c", 0.5, 0.5, 0], ["Pt", "2e", 0, 0.5, 0.5], ["Pt", "2h", 0.5, 0.5, 0.3332], ["Pt", "4i", 0, 0.5, 0.1669], ["Ge", "1a", 0, 0, 0]], "relaxed_in": "r²SCAN", "starting_structure": "a calculated one from the Alexandria database"}, "values": {"band_gap_eV": 0.0, "band_gap_with_spin_orbit_eV": null}, "ground_state": {"method": "r²SCAN", "program": "dft", "energy_above_hull_meV_per_atom": 27, "band_gap_eV": 0.0, "band_gap_with_spin_orbit_eV": 0.0, "magnetic_order": "none"}, "notes_on_the_results": {"notes": ["HSE06 with spin–orbit coupling wasn't run, since so plain a metal would have no gap with it either."]}, "run_times": {"this_property": ["HSE06 single point with band energies (12 atoms, 147 k-points, bands at 12 k-points): 83 s on 16 vCPUs (Intel Xeon)."]}}